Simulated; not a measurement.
{"formula": "Mg7Ag2Zn2", "space_group": "Imm2", "property": "plasma frequency and Fermi velocity", "method": {"name": "r²SCAN", "program": "The DFT code and BoltzTraP2 26.3.1", "known_error": "In our tests on 28 metals, its plasma frequencies missed the measured ones by 13% in the median and were mostly too high, most of all in the magnets Fe and FeSn, at 1.7 and 2.6 times the measured."}, "notes": ["BoltzTraP2 interpolated the bands from 2980 irreducible k-points. The sums over the Fermi surface are at 300 K, without spin–orbit coupling. The plasma frequency is Drude's, unscreened. All electrons are taken to have one mean free path λ, which isn't calculated. Correlations that make electrons heavier are left out."], "values": {"plasma_frequency_eV": 6.27, "rms_fermi_velocity_1e5_m_per_s": 9.33, "resistivity_times_mean_free_path_1e-16_ohm_m2": 12.4, "lowest_plasma_frequency_eV": 6.08, "highest_plasma_frequency_eV": 6.36, "resistivity_times_mean_free_path_along_best_axis_1e-16_ohm_m2": 12.1, "resistivity_times_mean_free_path_along_worst_axis_1e-16_ohm_m2": 12.9}, "structure": {"cell": {"a": 3.127, "b": 15.407, "c": 9.081}, "sites": [["Mg", "2a", 0, 0, 0], ["Mg", "4d", 0, 0.1006, 0.4506], ["Mg", "4d", 0, 0.3305, 0.6641], ["Mg", "4d", 0, 0.3521, 0.256], ["Ag", "4d", 0, 0.2485, 0.9515], ["Zn", "2a", 0, 0, 0.7009], ["Zn", "2b", 0, 0.5, 0.7557]], "relaxed_in": "r²SCAN", "starting_structure": "a calculated one from the Alexandria database"}, "ground_state": {"method": "r²SCAN", "program": "dft", "energy_above_hull_meV_per_atom": 86, "magnetic_order": "none"}, "notes_on_the_results": {"notes": ["The plasma frequency is 6.36 eV along c, 6.36 along b and 6.08 along a, with a root mean square of 6.27. On their own k-mesh, these sums have 0.34 states per eV and atom at the Fermi level.", "The resistivity times λ is 12.1 × 10⁻¹⁶ Ω m² along c, 12.3 along b and 12.9 along a, with a harmonic mean of 12.4."]}, "run_times": {"this_property": ["r²SCAN single point with band energies, 10 runs (11 atoms, 216 k-points): from 17 s (bands at 72 k-points) to 58 s (bands at 1,490 k-points) on 16 vCPUs (AMD EPYC), summing to 5.3 min.", "BoltzTraP2, band interpolation and Boltzmann transport, 5 runs (11 atoms, 6 bands): from 12 s (72 irreducible k-points) to 63 s (2,980 irreducible k-points) on 4 vCPUs (AMD EPYC), summing to 1.9 min.", "Together these used 93 vCPU-minutes."]}}